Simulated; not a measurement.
{"step": "Ni(Me-amd)2* → Ni(CH3NC(CH3)NCH2)(Me-amd)* + H*", "covered_by": "Ni*, 12 in the cell, or 7.8 a nm²", "abbreviations": {"Me-amd": "N,N'-dimethylacetamidinate, C4H9N2"}, "face": "NiSi(111)", "about": "Part of a network of reactions for the thermal atomic layer deposition of NiSi on itself. The slab was cut from the crystal at rev-vdW-DF2's lattice (a = 5.156, b = 3.364, c = 5.600 Å), and is 8.2 Å thick, with its lowest 57% of atoms held and Ni and Si outermost. In rev-vdW-DF2 it had the lowest surface energy, by only 1 to 3%, of 39 endings of 9 low-index faces that aren't polar, each in its smallest cell, at chemical potentials midway between those of the film's equilibria with its two neighbouring solids. In rev-vdW-DF2's tests of this slab with Cl, CO and an adatom, a finer k-mesh than the energies' moved an energy of adsorption by up to 0.01 eV (0.8%), a wider cell (where the site was the same) by 0.009 eV (0.7%), and more held layers by 0.03 eV (2.3%), where the percentages are of those energies' mean size.", "method": "Plane-wave PAW DFT in our DFT code. rev-vdW-DF2 made the structures and vibrations, from starts that learned potentials proposed, and r²SCAN+rVV10, optB88-vdW and RPBE are single points on those structures. optB88-vdW is close kin to rev-vdW-DF2, so their agreement shows little. RPBE has no dispersion, so it binds large fragments too weakly, to the slab and to each other. A star marks what is adsorbed. Energies are electronic, with no zero-point energy unless they say so. PET-MAD ran with D3 dispersion. The slab is Ni56Si64, with its lowest 68 atoms held, in a cell of 1.54 nm² by 27.5 Å, with a dipole correction. Its k-mesh is 2×2 shifted for structures and 3×3 shifted for energies, which are extrapolated from a Gaussian smearing of 0.2 eV. Each energy had a search for lower electronic states. rev-vdW-DF2's also tested for a magnet, and the other methods have spin only where it found one. But r²SCAN+rVV10, which favours magnets, was tried with spin on this layer in any case. In a bond or a structure the slab's atoms are marked (s) and the layer's (l), and z is from the slab's highest atom under the layer alone. Atoms count as bonded within 1.22 times the sum of their covalent radii plus 0.1 Å, and hollows of different stacking aren't told apart. Wavenumbers are with the slab held still, so by the reduced mass the stretch of a bond to one of its atoms is too low, by up to about half where that atom is much the lighter. The layer is held still too, so the stretch of a heavy atom's bond to one of its light atoms can be several times too low. The layer serves as the surface. Its atoms stay near their places in the lowest arrangement found in which all touch the slab, and none of the slab's moves by over about 1.8 Å. Each energy is taken against that layer alone. Whatever the equation names is added to the whole layer. Whether such a layer would form, or last at a process's temperature, isn't tested here. Each reactant and product is at its lowest found, in a cell of its own with the whole layer.", "the_layer_alone_in_rev-vdW-DF2": {"copies_by_their_bonds": {"Ni to 4 Ni and 4 Si": 4, "Ni to 1 Ni and 4 Si": 4, "Ni to 2 Ni and 3 Si": 4}, "contacts_of_bonding_length_between_copies": {"Ni–Ni": 12}, "it_rebuilds_the_face": "It moves atoms of the slab by up to about 1.1 Å."}, "search": "The learned potential PET-MAD began 18 scans and 40 guesses with the bonds half made, and refined the lowest. DFT tried 1 of its lowest paths, and a lower one may exist. Moves between sites are taken to be faster than the step.", "known_errors": ["Against 15 barriers of small molecules on Ru, Rh, Ir and NiAl, derived from measurements (three are those of functionals that match molecular beams, one of them RPBE), the mean absolute error was 0.41 eV (46% of the mean size) in rev-vdW-DF2, 0.50 (55%) in r²SCAN+rVV10, 0.35 (39%) in optB88-vdW and 0.16 (18%) in RPBE. On average rev-vdW-DF2 put the 7 from the gas 0.56 eV (77%) too low, the 5 splittings on the surface 0.29 eV (31%) too low and the 3 recombinations 0.28 eV (22%) too high. In rev-vdW-DF2, 29 differences between them of over 0.2 eV (0.87 on average) were 58% off, and 86% had the right sign. So rev-vdW-DF2 missed our pass mark (0.2 eV and 25%, with differences under 50% off and 85% right in sign). RPBE met it. Trends between faces are barely tested. No measured case had a halogen, a precursor or a large ligand, or was on Mo or a silicide.", "In all 26 whole reactions that were checked against tabulated enthalpies (of metal halides, carbonyls and RuO₄), all four methods put the way from the gaseous precursor to the film too far uphill, by a mean 1.6 to 1.9 eV a molecule (47% to 57% of the mean size). Their spread doesn't show this error, and how it's shared among the steps is unknown.", "That check is of clean faces. Among spectators only two values were checked, water's binding among O on Ru and CO's barrier to burning among O on Rh (with 0.44 of a layer, against the measured 0.5), and the mean absolute error was 0.18 eV (20% of the mean size) in rev-vdW-DF2, 0.33 (37%) in r²SCAN+rVV10, 0.18 (21%) in optB88-vdW and 0.27 (30%) in RPBE. These are too few for a pass.", "A lower arrangement may exist. A fragment that is no step's reactant has seldom had such a start.", "Of 161 random states and tops on covered faces, a search twice as long from another seed found one lower by over 0.1 eV for 29 (18%), by 1.12 eV at most, and only a higher one for 25. It found one for 1 of the 2 that had none.", "In 14 random cases with no spin in the narrower cells, VASP's r²SCAN+rVV10 gave the saddles' heights over their two ends within 0.008 eV of this program's on average (1.0% of their mean size), and 0.04 eV at worst."], "outcome": "The top is a saddle that was converged on DFT's forces, with a negative curvature along its mode. DFT relaxations from its two sides gave the structures before and after it. Those could stop at 0.05 eV/Å, so either may be a shelf and no true minimum.", "top_above_the_reactants_eV": {"covered": {"rev-vdW-DF2": 0.74, "r²SCAN+rVV10": 0.56, "optB88-vdW": 0.94, "RPBE": 1.25, "range": "0.69 eV, 79% of their mean size (0.38 eV without RPBE)"}, "clean": {"rev-vdW-DF2": 1.41, "r²SCAN+rVV10": 1.48, "optB88-vdW": 1.42, "RPBE": 1.4}}, "top_above_the_free_molecule_eV": {"covered": {"rev-vdW-DF2": -4.01, "r²SCAN+rVV10": -4.35, "optB88-vdW": -4.01, "RPBE": -1.1, "range": "3.25 eV, 97% of their mean size (0.34 eV without RPBE)", "signs": "agree"}, "clean": {"rev-vdW-DF2": -3.47, "r²SCAN+rVV10": -3.86, "optB88-vdW": -3.54, "RPBE": -0.96}}, "rise_of_the_top_from_the_clean_face_eV": {"rev-vdW-DF2": -0.54, "r²SCAN+rVV10": -0.5, "optB88-vdW": -0.46, "RPBE": -0.14, "range": "0.40 eV, 98% of their mean size (0.08 eV without RPBE)", "signs": "agree"}, "rates": {"about": "By transition-state theory, at kT/h over the highest in free energy of the top and the two sides, with no tunnelling, diffusion or count of equivalent paths. Where two fragments meet, a constant is per site, and is to be multiplied by both coverages. The adsorbate's atoms vibrate harmonically on a rigid slab, with imaginary modes and those under 50 cm⁻¹ raised to that, which understates the entropy of what is loosely bound. They leave out the layer's own vibrations and the entropy of its arrangements. The products apart have no energy here, so no rise to them is counted.", "°C": [200, 300, 400], "forward": {"rev-vdW-DF2_zero_point_change_to_the_top_eV": -0.12, "rev-vdW-DF2_prefactor_over_the_top_at_300_°C_per_s": "1.2e+11", "log10_rate_constant_per_s": {"rev-vdW-DF2": [4.5, 5.6, 6.4], "r²SCAN+rVV10": [6.3, 7.1, 7.7], "optB88-vdW": [2.3, 3.8, 4.9], "RPBE": [-1.0, 1.1, 2.6], "range": [7.3, 6.0, 5.1], "range_without_RPBE": [4.0, 3.3, 2.8]}}, "from_the_gas": {"about": "Of an ideal gas that is trapped at every collision, and then either leaves or takes this step, on 15 sites a nm².", "collisions_per_site_and_s_at_10_Pa": [5300.0, 4800.0, 4500.0], "log10_chance_per_collision": {"rev-vdW-DF2": [0.0, 0.0, 0.0], "r²SCAN+rVV10": [0.0, 0.0, 0.0], "optB88-vdW": [0.0, 0.0, 0.0], "RPBE": [0.0, -0.5, -1.7], "range": [0.0, 0.5, 1.7], "range_without_RPBE": [0.0, 0.0, 0.0]}}}, "in_rev-vdW-DF2": {"apart": {"Ni(Me-amd)2*": "Ni to 1 Ni and 2 Si; N to 1 Ni (×2); N to 1 Si"}, "along_the_path": {"before": {"eV_against_the_top_on_the_structures_mesh": -0.71, "parting_C28–H30_Å": 1.11, "bonded": "Ni to 2 Ni and 2 Si; N to 1 Ni (×2); N to 1 Si"}, "top": {"eV_against_the_top_on_the_structures_mesh": 0.0, "parting_C28–H30_Å": 1.58, "bonded": "Ni to 2 Ni and 2 Si; N to 1 Ni (×2); N to 1 Si; C to 1 Ni; H to 1 Ni"}, "after": {"eV_against_the_top_on_the_structures_mesh": -0.46, "parting_C28–H30_Å": 2.47, "bonded": "Ni to 2 Ni and 2 Si; N to 1 Ni (×2); N to 1 Si; C to 1 Ni; H to 2 Ni"}}, "at_the_top": {"bonds_to_the_slab_Å": {"Ni1–Si(s)": [2.31, 2.31], "Ni1–Ni(s)": [2.46], "Ni1–Ni(l)": [2.66], "N6–Ni(l)": [1.95], "N12–Ni(l)": [1.91], "N27–Si(s)": [1.86], "C28–Ni(l)": [2.1], "H30–Ni(l)": [1.53]}, "own_bonds_Å": {"Ni1–N6": 2.11, "C2–N6": 1.48, "N6–C7": 1.39, "C7–C8": 1.51, "C7–N12": 1.31, "N12–C13": 1.46, "Ni1–N21": 1.98, "C17–N21": 1.46, "N21–C22": 1.32, "C22–C23": 1.5, "C22–N27": 1.37, "N27–C28": 1.43}, "bader_charge_e": -1.04, "bader_charges_e": {"Ni1": 0.21, "C2": 0.32, "N6": -1.05, "C7": 0.96, "C8": 0.01, "N12": -1.11, "C13": 0.32, "C17": 0.31, "N21": -1.1, "C22": 0.99, "C23": 0.01, "N27": -1.39, "C28": 0.21}, "work_function_eV": {"the_layer_alone": 4.9, "with_it": 3.61}, "wavenumbers_cm-1": "948i 64 77 88 96 107 123 137 153 157 182 185 200 210 224 236 242 255 256 264 294 303 328 352 356 368 407 432 455 534 540 547 549 603 629 656 771 809 830 962 966 994 996 1011 1016 1057 1070 1079 1082 1102 1106 1108 1137 1149 1171 1287 1332 1339 1346 1360 1377 1392 1404 1409 1413 1419 1423 1431 1442 1445 1451 1455 1466 1518 1521 1827 2801 2880 2884 2909 2917 2939 2956 2959 2964 2995 3007 3011 3016 3033 3047 3047 3061", "structure_Å": "Ni1 0.00 0.00 0.91; C2 0.94 -1.95 3.17; H3 1.81 -2.34 3.72; H4 0.26 -1.46 3.89; H5 0.42 -2.80 2.72; N6 1.40 -1.05 2.09; C7 2.14 0.03 2.56; C8 1.71 0.68 3.85; H9 0.65 0.49 4.05; H10 1.85 1.77 3.79; H11 2.29 0.32 4.71; N12 3.18 0.47 1.90; C13 3.90 1.64 2.41; H14 4.14 1.56 3.48; H15 4.83 1.75 1.85; H16 3.30 2.57 2.25; C17 -2.07 -1.54 2.43; H18 -1.53 -2.28 1.81; H19 -3.14 -1.62 2.21; H20 -1.90 -1.85 3.48; N21 -1.55 -0.21 2.12; C22 -2.26 0.82 2.55; C23 -3.40 0.66 3.52; H24 -3.42 1.50 4.24; H25 -4.36 0.65 2.98; H26 -3.32 -0.27 4.09; N27 -1.97 2.07 2.07; C28 -3.00 3.07 2.10; H29 -2.60 4.06 1.87; H30 -4.30 2.43 1.46; H31 -3.57 3.11 3.03; Ni(s) -1.15 0.66 -1.16; Si(s) 1.34 -0.23 -0.96; Si(s) -0.77 2.17 0.65; Ni(l) 1.68 -2.00 0.41; Ni(l) 3.63 -0.16 0.16; Ni(l) -3.69 2.86 0.13"}}, "doubts": ["Some of these results are doubtful; see the notes after them."], "notes_on_the_results": {"doubts": ["Ni(Me-amd)2* moves an atom of the slab or the layer by 1.18 Å, so it doesn't simply lie on the face as that was cut.", "The top moves an atom of the slab or the layer by 0.78 Å, so it doesn't simply lie on the face as that was cut."]}, "run_times": ["a search for a fragment's layers with the learned potential PET-MAD (157 atoms): 8,563 s on 16 vCPUs (AMD EPYC).", "anneals by molecular dynamics, and relaxations with a learned potential, and not DFT (132 atoms): 110 s on one shared H100.", "relaxations with a learned potential, and not DFT (132 atoms): 2 s on one shared H100.", "rev-vdW-DF2 relaxation of a slab in our DFT code, 5 runs (132 atoms): 193 to 671 s each on 16 vCPUs (AMD EPYC, Intel Xeon).", "rev-vdW-DF2 single point on a slab in our DFT code, with a search for lower electronic states, 3 runs (132 atoms): 91 to 1,531 s each on 16 vCPUs (Intel Xeon).", "a search for a fragment's poses with the learned potential PET-MAD (163 atoms): 2,330 s on 16 vCPUs (AMD EPYC).", "a search for a step's saddles with the learned potential PET-MAD (163 atoms): 1,988 s on 16 vCPUs (Intel Xeon).", "rev-vdW-DF2 search for a saddle and its ends in our DFT code, with the learned potential PET-MAD choosing the steps (163 atoms): 1,601 s on 16 vCPUs (Intel Xeon).", "r²SCAN+rVV10 single point on a slab in our DFT code, with a search for lower electronic states, 2 runs (132 to 163 atoms): 255 to 708 s each on 16 vCPUs (AMD EPYC, Intel Xeon).", "optB88-vdW single point on a slab in our DFT code, with a search for lower electronic states, 2 runs (132 to 163 atoms): 126 to 203 s each on 16 vCPUs (AMD EPYC, Intel Xeon).", "RPBE single point on a slab in our DFT code, with a search for lower electronic states, 2 runs (132 to 163 atoms): 84 to 121 s each on 16 vCPUs (AMD EPYC, Intel Xeon).", "r²SCAN+rVV10 single point on a slab in our DFT code, with a search for lower electronic states, 2 runs (132 to 163 atoms): 396 to 735 s each on 32 vCPUs (AMD EPYC).", "a run of our DFT code that needed more memory (163 atoms): 994 s on 16 vCPUs (AMD EPYC).", "rev-vdW-DF2 single point on a slab in our DFT code, with a search for lower electronic states (163 atoms): 544 s on 32 vCPUs (AMD EPYC).", "rev-vdW-DF2 force constants of an adsorbate by finite differences in our DFT code, 6 runs (163 atoms): 965 to 1,530 s each on 16 vCPUs (AMD EPYC, Intel Xeon)."]}